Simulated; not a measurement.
{"formula": "Rb3CaNp2O9", "space_group": "P-3m1", "property": "relaxed structure and formation energy", "method": {"name": "r²SCAN", "program": "dft", "known_error": "On compounds of Pa to Cm in our tests, with or without rVV10, it missed over 50 measured formation enthalpies by 0.07 to 0.08 eV per atom and 147 volumes by 2.2% on average."}, "notes": ["A learned potential took the relaxation's first steps, and DFT finished it. No distortion of lower symmetry was looked for, except any that an order of spins or orbitals brings, so the crystal may be unstable against one.", "The values with spin–orbit coupling rest on a further run, with no atom moved and the spins started along c. All the others leave it out. With Pa to Cm we haven't tested the coupling's effect on the formation energy against measurement, and it can differ much between functionals and between programs.", "The hull is built from a list of measured and predicted phases of these elements, in the same method. Most of those were relaxed by a learned potential and then loosely by DFT, which in a few left the potential's cell as it was.", "In our tests the cohesive energies of Th to Cm missed by up to 1 eV per atom.", "The states at the Fermi level are averaged over about 0.1 eV.", "A label such as Rb1 counts that element's sites, in the structure's order.", "The formation energy is relative to bcc Rb, fcc Ca, α-Np and O₂ molecules.", "Our list of phases has no other structure of this formula, so none was compared.", "A partly filled 5f shell has several states in r²SCAN, and a calculation can end in one that is up to 0.1 eV per atom above the lowest, with another gap and another ranking of the magnetic orders.", "The moments on neptunium are the spins alone, without the orbital moment, which opposes the spin and is usually as large or larger. The real moments on neptunium, and their order, may be quite different, or they may vanish.", "Neptunium has no stable isotope, so this crystal is radioactive.", "r²SCAN can give a metal moments that are too large, or that the real one lacks, and can choose the wrong order."], "values": {"formation_energy_eV_per_atom": -2.736, "energy_above_hull_meV_per_atom": 50, "cohesive_energy_eV_per_atom": 5.31, "band_gap_eV": 0.0, "states_at_fermi_level_per_eV_per_atom": 0.74, "unenhanced_sommerfeld_coefficient_mJ_per_K2_per_mol_of_atoms": 1.76, "density_g_per_cm3": 6.31, "volume_Å3_per_atom": 16.05, "magnetic_order": "antiferromagnetic", "kind_of_order_is_decided_in_this_method": true, "net_moment_μB_per_formula_unit": 0.0, "formation_energy_with_spin_orbit_eV_per_atom": -2.78, "band_gap_with_spin_orbit_eV": 0.0, "states_at_fermi_level_with_spin_orbit_per_eV_per_atom": 0.74, "dimensions_of_bonding": 3, "is_polar": false, "nearest_neighbours_Å": {"Np–O": 1.97, "Ca–O": 2.36, "Rb–O": 3.02}, "neighbours": {"Rb1": "12 O (6 at 3.02 and 6 at 3.05 Å) [RbO₁₂ cuboctahedron]", "Rb2": "12 O (3 at 3.04, 6 at 3.06 and 3 at 3.10 Å) [RbO₁₂ cuboctahedron]", "Ca": "6 O at 2.36 Å [CaO₆ octahedron]", "Np": "6 O (3 at 1.97 and 3 at 2.14 Å) [NpO₆ octahedron]", "O1": "2 Np at 2.14 Å (180° apart) and 4 Rb (2 at 3.05 and 2 at 3.10 Å)", "O2": "1 Np at 1.97 Å, 1 Ca at 2.36 Å and 4 Rb (1 at 3.02, 1 at 3.04 and 2 at 3.06 Å)"}, "shortest_distances_of_other_pairs_Å": {"Rb–Np": 3.7, "Rb–Ca": 3.71}, "lowest_mixture_of_other_formulas": [{"formula": "Rb4CaNp3O12", "space_group": "Im-3m", "share_of_atoms": 0.667, "formation_energy_eV_per_atom": -2.898, "structure_is_from": "Alexandria"}, {"formula": "Rb2NpO4", "space_group": "I4/mmm", "share_of_atoms": 0.156, "formation_energy_eV_per_atom": -2.708, "structure_is_from": "the Materials Project"}, {"formula": "Ca3NpO6", "space_group": "R-3", "share_of_atoms": 0.111, "formation_energy_eV_per_atom": -3.33, "structure_is_by_analogy": true}, {"formula": "RbO2", "space_group": "Immm", "share_of_atoms": 0.067, "formation_energy_eV_per_atom": -0.936, "structure_is_by_analogy": true}], "energy_above_that_mixture_meV_per_atom": 50}, "structure": {"cell": {"a": 6.096, "c": 7.481}, "sites": [["Rb", "1a", 0, 0, 0], ["Rb", "2d", "1/3", "2/3", 0.3416], ["Ca", "1b", 0, 0, 0.5], ["Np", "2d", "1/3", "2/3", 0.8364], ["O", "3e", 0.5, 0, 0], ["O", "6i", 0.1805, 0.8195, 0.6864]], "relaxed_in": "r²SCAN", "before_relaxation": {"source": "a calculated one from the Alexandria database", "space_group": "P-3m1", "cell": {"a": 6.163, "c": 7.564}, "sites": [["Rb", "1a", 0, 0, 0], ["Rb", "2d", "1/3", "2/3", 0.342], ["Ca", "1b", 0, 0, 0.5], ["Np", "2d", "1/3", "2/3", 0.8373], ["O", "3e", 0.5, 0, 0], ["O", "6i", 0.1808, 0.8192, 0.6871]]}}, "notes_on_the_results": {"notes": ["Through its 6 O, Ca shares corners with 6 Np. Through its 6 O, Np shares corners with 3 Ca and 3 Np (Np–O–Np 180°). That count leaves out Rb.", "Any gap is under 0.05 eV. Its Fermi level lies less than 0.1 eV above a gap of about 0.7 eV, with 1 electron between them for every 15 atoms, and less than 0.1 eV below a gap of about 1.4 eV, with 1 hole between them for every 15 atoms. r²SCAN puts the filled 5f levels of neptunium too high and the empty ones too low, which can close a gap. Such salts are usually insulators, so the real crystal may well have a gap."]}, "run_times": {"relaxation_and_ground_state": ["The learned potential PET-OMat, first guess at the structure, which DFT may not use (15 atoms): 13 s on 4 vCPUs (AMD EPYC).", "r²SCAN single point, 6 runs (15 atoms): from 24 s (144 k-points, light settings) to 2.7 min (144 k-points, spin-polarised, light settings) on 4 vCPUs (Intel Xeon), summing to 6.8 min.", "r²SCAN single point, 24 runs (spin-polarised): from 13 s (15 atoms, 100 k-points, light settings) to 8.5 min (30 atoms, 72 k-points, light settings) on 16 vCPUs, summing to 41 min.", "r²SCAN relaxation (15 atoms, 144 k-points, spin-polarised, 4 steps): 88 s on 16 vCPUs (Intel Xeon).", "r²SCAN single point with band energies (15 atoms, 448 k-points, bands at 117 k-points, spin-polarised): 2.8 min on 16 vCPUs (Intel Xeon).", "r²SCAN single point with density of states (15 atoms, 100 k-points, 800-point k-mesh for the density of states, spin-polarised): 51 s on 16 vCPUs (Intel Xeon).", "r²SCAN+SOC single point with density of states (15 atoms, 100 k-points, 800-point k-mesh for the density of states): 2.6 min on 16 vCPUs (AMD EPYC).", "Together these used 14 vCPU-hours."]}}